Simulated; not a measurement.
{"formula": "LiAgTiF6", "space_group": "P-31c", "property": "relaxed structure and formation energy", "method": {"name": "r²SCAN", "program": "dft", "known_error": "On oxides and halides in our tests, it missed measured formation enthalpies by 0.07 eV per atom and volumes by 1% on average. Its competing phases and elements may have used any of our builds. Put on one zero, their energies agreed within 0.13 meV per atom in nine of ten, but about one magnetic run in fifty ended in another state."}, "notes": ["A learned potential took the relaxation's first steps, and DFT finished it. No distortion of lower symmetry was looked for, except any that an order of spins or orbitals brings, so the crystal may be unstable against one.", "The hull is built from a list of measured and predicted phases of these elements, in the same method. Most of those were relaxed by a learned potential and then loosely by DFT, which in a few left the potential's cell as it was.", "In our tests the cohesive energies of 22 transition metals missed by 0.4 eV per atom on average, and a compound carries its elements' errors in proportion.", "The formation energy is relative to bcc Li, fcc Ag, ω-Ti (lower in r²SCAN than its usual form) and F₂ molecules.", "Our list of phases has no other structure of this formula, so none was compared.", "r²SCAN puts Cu's and Ag's filled d levels too high, so such a compound's gap is typically 1 to 2 eV too narrow, and can close."], "values": {"formation_energy_eV_per_atom": -3.045, "energy_above_hull_meV_per_atom": 9, "cohesive_energy_eV_per_atom": 4.65, "band_gap_eV": 2.57, "gap_is_direct": false, "least_direct_gap_eV": 2.6, "density_g_per_cm3": 3.88, "volume_Å3_per_atom": 13.17, "magnetic_order": "none", "dimensions_of_bonding": 3, "is_polar": false, "nearest_neighbours_Å": {"Ti–F": 1.88, "Li–F": 2.01, "Ag–F": 2.45}, "neighbours": {"Li": "6 F at 2.01 Å [LiF₆ octahedron, angles 77 to 95°]", "Ag": "6 F at 2.45 Å [AgF₆ octahedron, angles 86 to 94°]", "Ti": "6 F at 1.88 Å [TiF₆ octahedron, angles 83 to 95°]", "F": "1 Ti at 1.88 Å, 1 Li at 2.01 Å and 1 Ag at 2.45 Å"}, "shortest_distances_of_other_pairs_Å": {"Li–Ti": 2.98, "Li–Ag": 3.93, "Ag–Ti": 3.93}, "lowest_mixture_of_other_formulas": [{"formula": "Ag2TiF6", "space_group": "P-31m", "share_of_atoms": 0.5, "formation_energy_eV_per_atom": -2.602, "structure_is_by_analogy": true}, {"formula": "Li2TiF6", "space_group": "P4_2/mnm", "share_of_atoms": 0.5, "formation_energy_eV_per_atom": -3.507, "structure_is_from": "the Materials Project"}], "energy_above_that_mixture_meV_per_atom": 9}, "structure": {"cell": {"a": 5.167, "c": 10.257}, "sites": [["Li", "2c", "1/3", "2/3", 0.25], ["Ag", "2b", 0, 0, 0], ["Ti", "2d", "2/3", "1/3", 0.25], ["F", "12i", 0.0197, 0.3825, 0.6469]], "relaxed_in": "r²SCAN", "before_relaxation": {"source": "a calculated one from the Alexandria database", "space_group": "P-31c", "cell": {"a": 5.282, "c": 10.414}, "sites": [["Li", "2c", "1/3", "2/3", 0.25], ["Ag", "2b", 0, 0, 0], ["Ti", "2d", "2/3", "1/3", 0.25], ["F", "12i", 0.0234, 0.3844, 0.6474]]}}, "notes_on_the_results": {"notes": ["Through its 6 F, Li shares edges with 3 Ti, and corners with 6 Ag. Through its 6 F, Ag shares corners with 6 Li and 6 Ti. Through its 6 F, Ti shares edges with 3 Li, and corners with 6 Ag.", "The relaxed crystal is itself among the listed phases, one from Alexandria.", "No moments survive from a start with parallel spins.", "The band gap is indirect, from M to a point near k = (0.33, 0.33, 0.47). The least direct gap lies at a point near k = (0.33, 0.32, 0.44). Here k is in the reciprocal axes of the conventional cell."]}, "run_times": {"relaxation_and_ground_state": ["The learned potential PET-MAD, first guess at the structure, which DFT may not use (18 atoms): 13 s on 4 vCPUs (Intel Xeon).", "r²SCAN single point, 2 runs (18 atoms): 6 s (48 k-points, spin-polarised) and 8 s (196 k-points) on 4 vCPUs (Intel Xeon 6975P-C).", "r²SCAN relaxation (18 atoms, 48 k-points, 5 steps): 16 s on 4 vCPUs (Intel Xeon Platinum 8488C).", "r²SCAN single point with band energies, 3 runs (18 atoms, 48 k-points): from 12 s (bands at 31 k-points) to 21 s (bands at 37 k-points) on 4 vCPUs (Intel Xeon), summing to 45 s.", "Together these used 5.9 vCPU-minutes."]}}